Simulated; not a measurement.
{"material": "amorphous SiO₂", "defect": "Cl in place of O", "method": "These results are calculated by density functional theory, in the hybrid HSE06 unless a key names another functional. The film is modelled by 6 periodic cells, with no surface, which were chosen from 12 for a low energy, a wide gap and few dangling bonds. First the learned potential PET-MAD-S 1.6 quenched them from the melt at about 80 K/ps, with springs to keep hot anions from pairing. r²SCAN then aged each by keeping whichever of over 100 local disturbances lowered it, and r²SCAN+rVV10 relaxed it to zero stress. Plain r²SCAN then relaxed its atoms once more. Each site is a random O atom of a cell. The film only relaxes about the defect, and isn't melted or annealed with it, so an impurity that was there during growth may be bonded otherwise. Our plane-wave PAW DFT code relaxed each charge at fixed volume and spin, first in r²SCAN (500 eV) from distorted starts and from the neighbouring charges' structures, and then in HSE06 (450 eV) from the best of those, at the k-point (¼, ¼, ¼), with Γ too for the band edges. Spin–orbit coupling and zero-point motion are left out. Charged cells have Kumagai and Oba's correction, and vertical levels that of Gake et al., both in our own code, with the film's dielectric constants from perturbation theory in r²SCAN, at Γ in one to three of its cells.", "known_error": "In our tests, mostly on vacancies, H and main-group guests in oxides and nitrides, a site's thermodynamic level in HSE06 moved by 0.05 eV in VASP at the same structures (root mean square), by 0.2 in a cell four times as large, and by 0.2 with 60% more starts, which moved a mean of six sites by 0.1. Most hardly moved, and a few by 1 eV or more. Those starts moved HSE06's vertical levels by 0.4 eV, and formation energies in both HSE06 and r²SCAN by 0.2, apart from two sites in Si₃N₄. Where we compared them, HSE06's gaps of such cells lay from about 1.5 eV under measured ones (SiO₂ and AlN) to about 1 over (Nb₂O₅), so whether a level near an edge is in a real film's gap isn't settled.", "check_against_measurements": "In HSE06, eleven vertical levels in amorphous oxides were 0.9 eV from measured absorption, photoemission and detrapping energies (root mean square), which misses our bar of 0.6, though an absorption also has the attraction that these leave out. The error in a change was 1.2 eV, against 2.1 for predicting none. HSE06's thermodynamic levels in two silicate glasses failed against redox potentials in melts: under 80% of pairs were in order, and changes were worse than predicting none. A melt compensates each charge and these cells don't, and the errors follow the defect's charge, by about 1 eV for each unit.", "warnings": ["Some of these results are doubtful; see the notes after them."], "definitions": "A level is the Fermi level at which two relaxed charges are equal in energy, whatever barrier lies between them. A vertical level keeps the atoms of its first charge, and has no attraction between electron and hole. Each method's edges are its own highest filled and lowest empty levels of the same cell with nothing added. They can be tail states, and they and the film's own traps can lie on the miscoordinated atoms that a fast quench leaves. U is the level at which a charge gains an electron less that at which it loses one. It is given only at sites where every carrier is on or beside the defect, so its mean needn't be the difference of the mean levels. A carrier counts as spread if under about half of it lies in a sphere of 15 atoms' volume. So small a cell can't hold a shallow, hydrogen-like state. A state with no unpaired electron is spin-restricted. Each method has its own state of each charge, which is the lowest that it found, except that one with a spread carrier has to be 0.7 eV lower to count, and one with a carrier trapped elsewhere 0.5 eV. Charges that weren't tried can be lower, as the film itself can trap further carriers. A bond is any contact within 0.45 Å of the covalent radii's sum that no third atom bridges at over 80°. Formation energies have the Fermi level at the method's own valence edge, and exchange atoms with Cl₂ molecules and O₂ molecules. They leave out what the glass itself gained, where undoing the defect shows a gain. An atom's spin or share is that in its Voronoi cell.", "charges_tried": ["+1", "0", "−1"], "site": "6 of 6", "place_angstrom": [6.15, 10.86, 3.13], "bonds_of_the_O_that_was_there_in_r2scan": "Si at 1.59, Si at 1.61 Å", "the_host_cells_atoms_by_number_of_bonds_in_r2scan": {"O": {"2": 72}, "Si": {"4": 36}}, "structure_before_relaxing_made_from_the_r2scan_host": {"lattice_angstrom": [[11.895, -0.315, -0.535], [-0.315, 11.763, -0.245], [-0.535, -0.245, 11.568]], "positions_angstrom": {"O1": [7.01, 2.31, 7.44], "O2": [3.79, 7.68, 5.48], "O3": [6.27, 6.72, 5.61], "O4": [5.13, 6.77, 0.76], "O5": [3.93, 9.84, 2.13], "O6": [6.2, 2.15, 0.77], "O7": [4.77, 0.91, 2.58], "O8": [8.99, 0.63, 6.83], "O9": [10.83, 5.07, 5.82], "O10": [11.4, 1.51, 8.77], "O11": [4.18, 3.23, 3.4], "O12": [0.66, 2.2, 5.0], "O13": [10.05, 10.08, 6.47], "O14": [0.04, 6.63, 8.41], "O15": [2.13, 10.5, 0.28], "O16": [8.41, 5.44, 6.81], "O17": [2.08, 1.24, 6.97], "O18": [3.14, 10.77, 6.29], "O19": [2.69, 3.73, 0.5], "O20": [10.22, 3.77, 8.01], "O21": [8.09, 3.7, -0.16], "O22": [11.34, 9.87, 0.41], "O23": [8.19, 1.07, -0.55], "O24": [7.39, 6.51, 1.95], "O25": [7.14, 1.1, 5.07], "O26": [2.71, 5.65, 10.67], "O27": [1.07, 5.8, 0.58], "O28": [11.13, 7.71, 5.82], "O29": [10.66, 0.18, 4.89], "O30": [2.34, 1.82, 2.39], "O31": [4.39, 5.68, 4.0], "O32": [10.57, 6.44, 10.13], "O33": [2.72, 7.92, 7.86], "O34": [10.15, 0.17, 10.63], "O35": [3.76, 1.35, 0.21], "O36": [8.92, 3.07, 5.81], "O37": [5.31, 3.92, 5.64], "O38": [3.78, 5.61, 7.1], "O39": [8.96, 4.37, 2.26], "O40": [5.44, 11.28, 0.52], "O41": [9.53, -0.34, 1.28], "O42": [0.64, 4.11, 9.96], "O43": [2.88, 8.02, 0.55], "O44": [6.59, 4.36, 3.34], "O45": [10.07, 8.13, 8.19], "O46": [5.7, 10.63, 5.77], "O47": [10.46, 4.79, 0.2], "O48": [4.04, 7.93, 10.1], "O49": [5.84, 2.22, 9.77], "O50": [2.49, 10.02, 9.41], "O51": [0.55, 3.34, 7.46], "O52": [8.44, 6.0, 4.28], "O53": [2.68, 3.6, 5.96], "O54": [6.37, 9.0, 1.28], "O55": [4.45, 3.1, 7.88], "O56": [3.46, 1.0, 4.77], "O57": [0.42, 8.62, 10.13], "O58": [10.0, 2.28, 0.91], "O59": [5.52, 7.82, 3.32], "O60": [1.1, 1.72, 0.12], "O61": [11.25, 7.17, 1.14], "O62": [8.12, 10.59, 4.76], "O63": [8.51, 7.96, 6.07], "O64": [1.36, 9.08, 2.39], "O65": [5.13, 0.51, 7.88], "O66": [4.7, 9.65, 8.07], "O67": [0.16, 11.23, 9.79], "O68": [-0.16, 0.5, 3.05], "O69": [0.94, 11.39, 4.85], "O70": [10.65, 9.41, 2.6], "O71": [1.41, 6.48, 6.14], "Si72": [6.69, 2.12, 11.11], "Si73": [2.58, 0.16, 5.86], "Si74": [11.22, 7.31, 8.96], "Si75": [-0.22, 8.99, 2.05], "Si76": [2.59, 9.38, 1.37], "Si77": [11.45, 6.03, 0.0], "Si78": [4.05, 4.07, 6.67], "Si79": [5.48, 10.26, 1.8], "Si80": [9.93, 8.48, 6.62], "Si81": [5.12, 0.99, 1.01], "Si82": [1.14, 10.05, 10.3], "Si83": [6.65, 11.24, 4.6], "Si84": [9.39, 3.79, 0.82], "Si85": [8.01, 1.81, 6.27], "Si86": [10.57, 10.74, 1.59], "Si87": [7.88, 6.53, 5.71], "Si88": [9.61, 0.86, 0.18], "Si89": [4.62, 10.83, 6.95], "Si90": [1.51, 4.69, 11.2], "Si91": [9.32, 11.23, 5.64], "Si92": [5.01, 7.03, 4.63], "Si93": [6.11, 7.49, 1.82], "Si94": [2.91, 6.91, 6.63], "Si95": [7.85, 5.31, 2.94], "Si96": [2.47, 2.16, 0.8], "Si97": [-0.25, 3.35, 8.85], "Si98": [0.13, 0.71, 4.62], "Si99": [1.46, 2.62, 6.36], "Si100": [9.59, 4.33, 6.61], "Si101": [5.17, 4.27, 4.07], "Si102": [5.61, 2.02, 8.21], "Si103": [-0.3, 0.79, 10.53], "Si104": [3.52, 8.88, 8.88], "Si105": [3.64, 1.73, 3.36], "Si106": [3.45, 6.96, 11.27], "Si107": [-0.07, 6.61, 6.78], "Cl108": [6.15, 10.86, 3.13]}}, "gap_in_hse06_ev": 7.48, "gap_in_r2scan_ev": 6.37, "levels": [{"charges": "+1/0", "above_valence_edge_in_hse06_ev": 4.86, "below_conduction_edge_in_hse06_ev": 2.63, "above_valence_edge_in_r2scan_ev": 3.91, "notes_on_hse06": ["Here the spin changes on the atoms beside the Cl, and hardly on the Cl itself."]}, {"charges": "0/−1", "above_valence_edge_in_hse06_ev": 4.99, "below_conduction_edge_in_hse06_ev": 2.49, "above_valence_edge_in_r2scan_ev": 4.07, "notes_on_hse06": ["Here the spin changes on the atoms beside the Cl, and hardly on the Cl itself."]}], "vertical_levels": [{"from_charge": "+1", "to_charge": "0", "above_valence_edge_in_hse06_ev": 7.32, "below_conduction_edge_in_hse06_ev": 0.17}, {"from_charge": "0", "to_charge": "+1", "above_valence_edge_in_hse06_ev": 2.07, "below_conduction_edge_in_hse06_ev": 5.42}, {"from_charge": "0", "to_charge": "−1", "above_valence_edge_in_hse06_ev": 7.39, "below_conduction_edge_in_hse06_ev": 0.09}, {"from_charge": "−1", "to_charge": "0", "above_valence_edge_in_hse06_ev": 2.05, "below_conduction_edge_in_hse06_ev": 5.44}], "u_by_charge_in_hse06_ev": {"0": 0.13}, "states_in_hse06": [{"charge": "+1", "unpaired_electrons": 0, "lowest_of_the_charges_tried_at_fermi_levels": "below 4.86 eV", "formation_energy_in_hse06_ev": 0.72, "formation_energy_in_r2scan_ev": 1.54, "correction_included_in_hse06_ev": 0.48, "bonds_of_the_added_Cl": "Si at 2.15, Si at 2.19 Å", "unpaired_electrons_tried_in_either_method": [0], "starts": {"HSE06": 1, "r²SCAN": 8}, "largest_force_ev_per_angstrom": 0.013, "relaxed_positions_of_atoms_that_moved_over_0.15_angstrom": {"O1": [7.08, 2.38, 7.65], "O4": [5.11, 6.62, 0.67], "O6": [6.16, 1.98, 0.83], "O7": [4.63, 0.66, 2.49], "O8": [9.11, 0.75, 6.99], "O11": [4.45, 3.02, 3.41], "O13": [10.17, 10.13, 6.57], "O21": [8.01, 3.64, -0.05], "O25": [7.15, 1.16, 5.33], "O31": [4.5, 5.56, 3.94], "O40": [5.23, 11.18, 0.27], "O44": [6.75, 4.3, 3.43], "O46": [5.55, 10.62, 5.73], "O49": [5.75, 2.16, 9.87], "O54": [6.28, 8.85, 1.08], "O62": [8.11, 10.62, 5.13], "Si79": [5.33, 10.08, 1.43], "Si81": [4.98, 0.9, 0.93], "Si83": [6.71, 11.33, 4.94], "Si85": [8.08, 1.91, 6.48], "Si91": [9.41, 11.32, 5.82], "Si93": [6.08, 7.35, 1.73], "Si101": [5.3, 4.17, 4.09], "Cl108": [6.74, 11.04, 2.81]}}, {"charge": "0", "unpaired_electrons": 1, "carriers": "on or beside the defect", "lowest_of_the_charges_tried_at_fermi_levels": "above 4.86 eV and below 4.99 eV", "formation_energy_in_hse06_ev": 5.58, "formation_energy_in_r2scan_ev": 5.45, "bonds_of_the_added_Cl": "Si at 2.03 Å", "atoms_with_most_spin": [{"atom": "Si83", "spin": 0.66, "from_the_added_atom_angstrom": 2.7, "bonds": "O at 1.64, O at 1.64, O at 1.66 Å"}], "unpaired_electrons_tried_in_either_method": [1], "starts": {"HSE06": 1, "r²SCAN": 14}, "largest_force_ev_per_angstrom": 0.035, "relaxed_positions_of_atoms_that_moved_over_0.15_angstrom": {"O2": [3.75, 7.58, 5.21], "O4": [5.1, 6.48, 0.59], "O5": [4.05, 9.67, 2.02], "O6": [5.96, 1.93, 0.69], "O7": [4.54, 0.56, 2.36], "O8": [9.1, 0.79, 6.82], "O11": [4.62, 2.92, 3.35], "O17": [2.25, 1.28, 7.01], "O18": [3.39, 10.9, 6.39], "O21": [7.96, 3.64, 0.3], "O23": [8.17, 1.09, -0.36], "O24": [7.42, 6.37, 1.82], "O25": [7.1, 1.2, 5.2], "O26": [2.59, 5.6, 10.53], "O30": [2.41, 1.99, 2.41], "O31": [4.48, 5.48, 3.88], "O33": [2.89, 8.05, 7.66], "O35": [3.51, 1.3, 0.07], "O39": [9.2, 4.44, 2.43], "O40": [5.08, 11.08, 0.06], "O41": [9.73, -0.31, 1.32], "O43": [2.9, 7.86, 0.57], "O44": [6.81, 4.34, 3.45], "O46": [6.05, 10.86, 6.46], "O49": [6.02, 2.54, 9.89], "O50": [2.31, 9.9, 9.38], "O52": [8.49, 6.22, 4.21], "O54": [6.26, 8.72, 0.88], "O55": [4.53, 3.28, 7.96], "O57": [0.25, 8.62, 10.25], "O59": [5.52, 7.65, 3.09], "O60": [0.93, 1.8, 0.22], "O62": [8.07, 10.7, 4.88], "O65": [5.07, 0.72, 8.27], "O66": [4.7, 9.82, 8.42], "O68": [0.05, 0.39, 3.13], "O69": [1.05, 11.33, 5.03], "Si72": [6.63, 2.12, 11.29], "Si73": [2.73, 0.17, 5.92], "Si76": [2.63, 9.23, 1.36], "Si79": [5.45, 10.06, 1.28], "Si81": [4.85, 0.78, 0.79], "Si83": [6.55, 11.32, 4.97], "Si84": [9.42, 3.78, 0.98], "Si86": [10.72, 10.72, 1.63], "Si89": [4.72, 11.02, 7.34], "Si92": [5.01, 6.91, 4.44], "Si93": [6.09, 7.27, 1.61], "Si94": [2.94, 6.96, 6.49], "Si98": [0.25, 0.61, 4.72], "Si101": [5.34, 4.13, 4.07], "Si102": [5.68, 2.21, 8.37], "Si105": [3.72, 1.61, 3.27], "Si106": [3.4, 6.82, 11.19], "Cl108": [6.88, 11.06, 2.33]}}, {"charge": "−1", "unpaired_electrons": 0, "carriers": "on or beside the defect", "lowest_of_the_charges_tried_at_fermi_levels": "above 4.99 eV", "formation_energy_in_hse06_ev": 10.57, "formation_energy_in_r2scan_ev": 9.52, "correction_included_in_hse06_ev": 0.31, "bonds_of_the_added_Cl": "Si at 2.44 Å", "shortest_new_or_shortened_unbridged_contacts_between_the_films_cations": ["Si79–Si83 at 2.47 Å"], "unpaired_electrons_tried_in_either_method": [0, 2], "starts": {"HSE06": 1, "r²SCAN": 14}, "largest_force_ev_per_angstrom": 0.04, "relaxed_positions_of_atoms_that_moved_over_0.15_angstrom": {"O4": [5.34, 6.98, 0.77], "O5": [4.01, 9.91, 2.29], "O10": [11.66, 1.53, 8.69], "O13": [9.91, 10.03, 6.35], "O22": [11.53, 9.87, 0.36], "O24": [7.48, 6.61, 2.08], "O25": [6.84, 1.11, 5.29], "O26": [2.86, 5.69, 10.8], "O34": [10.18, 0.33, 10.42], "O40": [5.53, 11.31, 0.75], "O41": [9.71, -0.43, 0.96], "O42": [0.79, 4.18, 9.9], "O43": [3.03, 8.07, 0.63], "O46": [5.54, 10.61, 5.5], "O52": [8.42, 5.84, 4.36], "O54": [6.55, 9.18, 1.64], "O62": [7.94, 10.57, 4.66], "Si76": [2.73, 9.43, 1.44], "Si79": [5.6, 10.44, 2.18], "Si83": [6.52, 11.35, 4.29], "Si88": [9.66, 0.9, 0.03], "Si89": [4.62, 10.8, 6.8], "Si91": [9.15, 11.18, 5.52], "Si93": [6.23, 7.64, 1.96], "Si106": [3.59, 7.04, 11.32], "Cl108": [7.71, 12.67, 2.62]}}], "notes_on_the_results": {"warnings": ["HSE06 often shares a hole between two O in silica, as at five of our six sites of Al there, where spin resonance finds it on one."]}}